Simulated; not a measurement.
{"formula": "K4ZrTe4", "space_group": "P4_2/nmc", "property": "Bader charges", "method": {"name": "r²SCAN+rVV10, with Bader's analysis of the density", "program": "our DFT code", "known_error": "In our tests on over 100 crystals, our DFT code's and VASP's mean charges of an element differed by 0.01 e in the median, and by about 0.3 e at most, in perchlorates, where our DFT code's match a calculation with all the electrons."}, "notes": ["A Bader charge is not an oxidation state: in a salt it's usually smaller, and in an alloy it also counts how the atoms share the space.", "Our own script averages the atoms' charges, and gives any maximum of the density on a bond between two like atoms of a non-metal or metalloid to those atoms.", "The values leave out spin–orbit coupling.", "The remaining notes are on the crystal's structure and ground state.", "The gap in r²SCAN+rVV10 is typically 20 to 30% too narrow, by our tests."], "values": {"mean_charges_e": {"K": 0.8, "Zr": 1.68, "Te": -1.22}, "mean_basin_volumes_Å3": {"K": 24.4, "Zr": 17.2, "Te": 64.0}}, "structure": {"origin_choice": 2, "cell": {"a": 9.932, "c": 7.55}, "sites": [["K", "8g", 0.25, 0.0253, 0.5837], ["Zr", "2a", 0.75, 0.25, 0.75], ["Te", "8g", 0.25, 0.5232, 0.0449]], "relaxed_in": "r²SCAN+rVV10", "starting_structure": "a calculated one from the Alexandria database"}, "ground_state": {"method": "r²SCAN+rVV10", "program": "our DFT code", "energy_above_hull_meV_per_atom": 0, "magnetic_order": "none"}, "run_times": {"this_property": ["Our DFT code, r²SCAN+rVV10 single point with Bader charges (18 atoms, 54 k-points): 78 s on 4 vCPUs (Intel Xeon)."]}}